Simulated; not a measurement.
{"formula": "NaLiPaBr6", "space_group": "P-31c", "property": "effective masses", "method": {"name": "r²SCAN+rVV10 without spin–orbit coupling or phonons, as the bare bands' conductivity masses, averaged over each edge's carriers at 300 K", "program": "The DFT code and BoltzTraP2 26.3.1"}, "notes": ["A carrier's mass is the harmonic mean over directions.", "The distance to the next band is the least at one k-point, among the states within 0.1 eV of the edge.", "A density-of-states mass is that of one band with both spins which would hold as many carriers.", "The moments are held in their order, which a real crystal may have lost at 300 K. Another order, even of nearly the same energy, can halve or double a heavy mass.", "Values are capped at 50 mₑ. A heavier mass is only rough, and the interpolation's noise can make it far too light.", "In reality an actinide's 5f bands are much changed by spin–orbit coupling and by correlation, which are left out, so the figures for any edge that is made of them are only a rough guide.", "The remaining notes are on the crystal's structure and ground state.", "Few compounds of Pa have been made, so a missing competing phase is likelier than usual.", "A partly filled 5f shell has several states in r²SCAN, and a calculation can end in one that is up to 0.1 eV per atom above the lowest, with another gap and another ranking of the magnetic orders.", "r²SCAN puts the filled 5f levels of protactinium too high and the empty ones too low, so the real gap may be much wider than r²SCAN's, as it was by 1.5 to 2 eV in our tests of three dioxides.", "With spin–orbit coupling a gap in r²SCAN+rVV10 is usually too narrow, so it needn't be nearer the real one than the gap without.", "r²SCAN+rVV10 can choose the wrong magnetic order, or give one to a crystal that really has none."], "caution": "Some of these results are doubtful; see the notes after them.", "values": {"electron_mass_mₑ": 42, "electron_masses_by_direction_mₑ": {"in the ab plane": 42, "along c": 43}, "electron_density_of_states_mass_mₑ": 19, "effective_density_of_conduction_states_at_300_K_per_cm3": 2e+21, "conduction_bottom_at": "M", "distance_to_the_next_conduction_band_of_its_spin_eV": 0.0, "distance_to_the_conduction_bottom_of_the_other_spin_eV": 0.37, "hole_mass_mₑ": "over 50", "hole_masses_by_direction_mₑ": {"in the ab plane": "over 50", "along c": "over 50"}, "hole_density_of_states_mass_mₑ": 27, "effective_density_of_valence_states_at_300_K_per_cm3": 3.4e+21, "valence_top_at": "Γ", "distance_to_the_next_valence_band_of_its_spin_eV": 0.0, "distance_to_the_valence_top_of_the_other_spin_eV": 2.3}, "structure": {"cell": {"a": 6.98, "c": 12.962}, "sites": [["Na", "2b", 0, 0, 0], ["Li", "2c", "1/3", "2/3", 0.25], ["Pa", "2d", "2/3", "1/3", 0.25], ["Br", "12i", 0.0074, 0.3531, 0.1276]], "relaxed_in": "r²SCAN+rVV10", "starting_structure": "a calculated one from the Alexandria database"}, "ground_state": {"method": "r²SCAN+rVV10", "program": "dft", "energy_above_hull_meV_per_atom": 3, "magnetic_order": "ferromagnetic", "kind_of_order_is_decided_in_this_method": false}, "notes_on_the_results": {"notes": ["The valence band comes within 0.02 eV of its top at M too.", "Holes, whose edge lies at Γ: 29000 mₑ in the ab plane and 12000 along c, with a harmonic mean of 20000. Their band comes within 0.02 eV of that edge at M, where the gap counts as direct. Their density-of-states mass, that of one band with both spins which would hold as many carriers as all their valleys do, is 26.6 mₑ. Two bands of one spin meet at the edge, to within 5 meV. The other spin's edge lies about 2.30 eV lower.", "The gap of these bands, 1.27 eV, is well under HSE06's, 3.35, so their edges may be other states than the real ones, or have other shapes.", "The interpolation failed our checks on a uniform k-mesh of 144 points, so these masses are from one of 1,008, with any finer points near the band edges.", "A check of the slopes at some points suggests that the interpolation makes the holes about 8% too light.", "The remaining notes are on the crystal's structure and ground state.", "The ground state's moments on protactinium are the spins alone, without the orbital moments that spin–orbit coupling brings. The real moments on protactinium, and their order, may be quite different, or they may vanish.", "The magnetic order is undecided, since the lowest states are too close to rank with confidence."], "on_the_method": {"known_error": "We have no test on magnets or on bands as narrow as its electrons' and holes', whose masses depend strongly on the functional, and whose real carriers often hop as small polarons."}}, "run_times": {"this_property": ["r²SCAN+rVV10 single point with band energies, 16 runs (18 atoms, 75 k-points, spin-polarised): from 11 s (bands at 1 k-point) to 1.7 min (bands at 320 k-points) on 16 vCPUs, summing to 10 min.", "BoltzTraP2, band interpolation and Boltzmann transport, 3 runs (18 atoms, 20 bands): from 5 s (27 irreducible k-points) to 21 s (609 irreducible k-points) on 4 vCPUs (Intel Xeon), summing to 31 s.", "Together these used 2.7 vCPU-hours."]}}